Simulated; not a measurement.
{"formula": "ZnTe", "space_group": "F-43m", "property": "point defect", "of": {"defect": "Cl on Te's site"}, "method": {"name": "DD-RSH-CAM supercell at one k-point, with the atoms relaxed from where r²SCAN+rVV10 left them after a search in PBEsol, and corrected for its size, with r²SCAN+rVV10's changes of energy in a larger supercell of 128 atoms", "program": "VASP 6.6.1, with our DFT code for the band gap and the permittivities, and pydefect 0.10.1 for the correction", "known_error": "This sort of defect wasn't checked systematically, but donors' levels deeper than 0.1 eV were 0.4 eV from measured ones on average, and anion vacancies' 0.2 eV; those tests had no larger supercell and no relaxation in the hybrid. This method failed a later check on impurities of many sorts, though it would have passed without the cases in Ge. It missed 6 of 24 measured levels, and we allowed at most a fifth. With each missed one put at a band edge, it was off by 19% of the gap on average, and a guess of mid-gap by 28%. That leaves out 82 more, which it hadn't settled or hadn't been run for. Of the 17 in hosts other than Ge it missed 3, and was off by 14%, against that guess's 25%."}, "notes": ["Charges from +1 to −1 were calculated, in a supercell of 54 atoms whose images lie 12.9 Å apart. There, at one mean-value k-point, away from Γ, VASP relaxed 14 defect structures with PBEsol, and then, with r²SCAN+rVV10, the best at each charge that the defect held. A relaxation stops, often at its first step in the second functional, once it is predicted to gain under 4 meV more in the first or 8 meV in the second, and that gain is counted. One that runs out of steps may have up to 50 meV left. The size correction (after Kumagai and Oba) uses a static permittivity of 10.3.", "Only the nearest neighbours are listed, so longer bonds may be left out.", "The remaining notes are on the crystal's structure and ground state.", "The gap in r²SCAN+rVV10 is typically 20 to 30% too narrow, by our tests.", "With spin–orbit coupling a gap in r²SCAN+rVV10 is usually too narrow, so it needn't be nearer the real one than the gap without."], "caution": "Some of these results are doubtful; see the notes after them.", "structure": {"cell": {"a": 6.082}, "sites": [["Zn", "4a", 0, 0, 0], ["Te", "4c", 0.25, 0.25, 0.25]], "relaxed_in": "r²SCAN+rVV10", "starting_structure": "a measured one from the Crystallography Open Database"}, "values": {"host_band_gap_eV": 2.8, "stable_charges": [1, -1], "transition_levels": [{"charges": "+1/-1", "above_valence_band_eV": 2.06, "below_conduction_band_eV": 0.74}]}, "ground_state": {"method": "r²SCAN+rVV10", "program": "our DFT code", "energy_above_hull_meV_per_atom": 0, "magnetic_order": "none"}, "notes_on_the_results": {"notes": ["VASP then relaxed the perfect cell and four of the defect's structures in DD-RSH-CAM, on the same lattice but without dispersion forces. The perfect cell's atoms hardly moved. The valence-band top is the perfect cell's highest level, moved by r²SCAN's step from its k-point to the true top, and the gap of 2.8 eV is DD-RSH-CAM's by our DFT code. These values leave out spin–orbit coupling, which narrows the ground state's gap by 0.28 eV. DD-RSH-CAM's share of exact exchange falls from 100% at short range to 13% at long range, which is the inverse of the crystal's electronic permittivity, and is half way between at 0.4 Å.", "With r²SCAN+rVV10, VASP also relaxed the states that are stable or nearly so in a larger supercell, of 128 atoms whose images lie 17.2 Å apart, and corrected them likewise. That changed their energies by 0.00 eV at +1, +0.04 eV at 0 and −0.01 eV at −1. DD-RSH-CAM wasn't run in that cell, and its energies at those charges are given the same changes.", "As the Fermi level rises through the gap, the defect's charge goes from +1 to −1. (+1/−1) lies 2.06 eV above the valence-band top and 0.74 eV below the conduction-band bottom. It takes more than one electron at once (negative U), and there the charge 0 lies 0.43 eV higher.", "Counting from the valence-band top, the study from r²SCAN+rVV10's energies, in HSE06's gap of 2.3 eV, has (+1/−1) at 1.67 eV. That puts (+1/−1) 0.65 eV below HSE06's conduction-band bottom. Not all of that study's levels are settled.", "At a charge of +1, it has 3 Zn at 2.51 to 2.61 Å, where Te had 4 Zn at 2.63 Å (of which 1 Zn is now 3.30 Å away). At a charge of −1, it has 2 Zn at 2.35 Å, where Te had 4 Zn at 2.63 Å (of which 2 Zn are now 2.97 to 3.01 Å away), and lies 0.8 Å off the site, and 2 Zn atoms have moved 1.0 Å off their sites.", "The defect's own relaxation in DD-RSH-CAM gained 0.02 eV at +1, 0.01 eV at 0 and 0.05 eV at −1.", "The following capture's numbers are only for information, and aren't settled, since one of its two states isn't counted as stable. At a charge of −1 the defect can capture a hole from the valence-band top, which frees 1.63 eV. The atoms then move, by 14.1 amu^½ Å in mass-weighted distance, and give 0.61 eV to phonons, so the emission peaks at 1.02 eV. Of that relaxation, 0.05 eV is the correction for the cell's size, mostly for the ions' polarisation beyond it. The motion and its forces are only those within the cell. By the forces that set off that motion, the phonons' mean energy is 20 meV, and so the Huang–Rhys factor is 31. That makes the band 0.26 eV wide at half its height in the cold, and 0.43 eV at 300 K. The two states' parabolas cross 0.43 eV up, which is the classical barrier to capture without light. Any error in DD-RSH-CAM's gap passes into these energies. This capture is at the level (0/−1), 1.63 eV above the valence-band top and 1.17 eV below the conduction-band bottom. That isn't among the levels above, since the state at a charge of 0 misses being stable by 0.43 eV where it comes nearest. In that state, with one unpaired electron and 33% of the atoms' spin on one Zn, it has 4 Zn at 2.47 to 2.83 Å, where Te had 4 Zn at 2.63 Å, and lies 0.4 Å off the site.", "The functionals r²SCAN+rVV10 and DD-RSH-CAM agree that this defect can turn positive (a donor level) or negative (an acceptor level), and that it is stable at a charge of +1 and −1. A level counts here however deep it is, and needn't dope the crystal. Further charges may be stable in r²SCAN+rVV10. The defect has no settled list of charges in HSE06. No level has a value in two of them. These results aren't independent: each hybrid starts from r²SCAN+rVV10's structures and spins and tries no other charge, and r²SCAN+rVV10 takes HSE06's band edges."]}, "run_times": {"this_property": ["Our DFT code, r²SCAN DFPT permittivity and Born charges with their ground state (2 atoms, 7×7×7 k-mesh, further k-points of its own for the field's response): 11 s on 4 vCPUs (AMD EPYC).", "Our DFT code, RPA@r²SCAN dielectric matrix at one q-point with its ground state (2 atoms, 2×2×2 k-mesh, 505 empty bands, 150 eV screening cutoff): 3 s on 4 vCPUs (AMD EPYC).", "Our DFT code, DD-RSH-CAM single point (2 atoms, 6×6×6 k-mesh): 6 s on 16 vCPUs (AMD EPYC).", "Our DFT code, DD-RSH-CAM's screened stand-in single point with band energies (2 atoms, 6×6×6 k-mesh, bands at 3 k-points): 15 s on 16 vCPUs (AMD EPYC).", "Our DFT code, r²SCAN single point, 2 runs (2 atoms): 4 s (6×6×6 k-mesh) and 5 s (9×9×9 k-mesh) on 4 vCPUs (AMD EPYC).", "Our DFT code, r²SCAN single point with band energies, 3 runs (2 atoms): from 3 s (6×6×6 k-mesh, bands at 9 k-points) to 4 s (6×6×6 k-mesh, bands at 45 k-points) on 4 vCPUs (AMD EPYC), summing to 10 s.", "Our DFT code, HSE06 single point with band energies (2 atoms, 6×6×6 k-mesh, bands at 3 k-points): 14 s on 16 vCPUs (AMD EPYC).", "Our DFT code, r²SCAN DFPT Γ-point phonons, permittivity and Born charges with their ground state (2 atoms, 7×7×7 k-mesh, further k-points of its own for the field's response): 13 s on 4 vCPUs (AMD EPYC).", "pydefect, finite-size charge corrections, 29 runs: 1 to 4 s each on 4 vCPUs, summing to 67 s.", "Its runs, timed or not, include those on the perfect crystal, and the semilocal search for the defect's structures."]}}